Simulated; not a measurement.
{"formula": "Fe2TiSn", "space_group": "Fm-3m", "property": "Bader charges", "method": {"name": "r²SCAN, with Bader's analysis of the density", "program": "our DFT code", "known_error": "In our tests on over 100 crystals, our DFT code's and VASP's mean charges of an element differed by 0.01 e in the median, and by about 0.3 e at most, in perchlorates, where our DFT code's match a calculation with all the electrons."}, "notes": ["A Bader charge is not an oxidation state: in a salt it's usually smaller, and in an alloy it also counts how the atoms share the space.", "Our own script averages the atoms' charges, and gives any maximum of the density on a bond between two like atoms of a non-metal or metalloid to those atoms.", "Electrons between the atoms, as in an electride, count as an atom's unless the density has a maximum there.", "The values leave out spin–orbit coupling.", "The remaining notes are on the crystal's structure and ground state.", "r²SCAN puts the magnetic metals Cr, Fe and Co too low in energy beside many of their compounds, so one that has been made can seem unstable, most of all where that element is among its competing phases.", "r²SCAN can give a metal moments that are too large, or that the real one lacks, and can choose the wrong order."], "caution": "The crystal's structure or ground state is in some doubt; see the notes after the results.", "values": {"mean_charges_e": {"Fe": -0.46, "Ti": 1.21, "Sn": -0.29}, "mean_basin_volumes_Å3": {"Fe": 14.3, "Ti": 10.4, "Sn": 18.7}}, "structure": {"cell": {"a": 6.133}, "sites": [["Fe", "8c", 0.25, 0.25, 0.25], ["Ti", "4a", 0, 0, 0], ["Sn", "4b", 0.5, 0.5, 0.5]], "relaxed_in": "r²SCAN", "starting_structure": "a measured one from the Crystallography Open Database"}, "ground_state": {"method": "r²SCAN", "program": "our DFT code", "energy_above_hull_meV_per_atom": 69, "magnetic_order": "antiferromagnetic"}, "notes_on_the_results": {"notes": ["The remaining notes are on the crystal's structure and ground state.", "In its magnetic order, a distortion strains the crystal by up to 1.1%, which is averaged out in the structure that is given."]}, "run_times": {"this_property": ["Our DFT code, r²SCAN single point with Bader charges (8 atoms, 768 k-points, spin-polarised): 55 s on 4 vCPUs (AMD EPYC)."]}}